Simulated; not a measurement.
{"formula": "Na4Be(NH2)6", "space_group": "Fdd2", "property": "band gap", "method": {"name": "HSE06, without phonons or spin–orbit coupling, but for the values that name the coupling", "program": "dft", "known_error": "In our tests on 150 semiconductors to which it gave 1 to 4 eV, HSE06 missed the measured gap by 0.3 eV on average, and was up to about 1 eV too narrow in ionic ones."}, "values": {"band_gap_eV": 3.67, "gap_type": "direct", "valence_top_at": "Γ", "conduction_bottom_at": "Γ", "least_direct_gap_eV": 3.67, "band_gap_with_spin_orbit_eV": 3.67}, "structure": {"cell": {"a": 7.762, "b": 21.484, "c": 10.081}, "sites": [["Na", "16b", 0.0175, 0.1008, 0], ["Na", "16b", 0.0515, 0.2536, 0.4276], ["Be", "8a", 0, 0, 0.8224], ["N", "16b", -0.0016, 0.4149, 0.7333], ["N", "16b", 0.0074, 0.434, 0.2228], ["N", "16b", 0.0693, 0.2572, 0.1779], ["H", "16b", 0.0087, 0.2154, 0.1901], ["H", "16b", 0.0121, 0.4419, 0.1231], ["H", "16b", 0.0214, 0.0739, 0.3307], ["H", "16b", 0.0271, 0.2144, 0.6454], ["H", "16b", 0.0909, 0.0971, 0.7317], ["H", "16b", 0.0955, 0.383, 0.7405]], "relaxed_in": "r²SCAN", "starting_structure": "a calculated one from the Open Quantum Materials Database"}, "ground_state": {"method": "r²SCAN", "program": "dft", "energy_above_hull_meV_per_atom": 0, "band_gap_eV": 2.76, "magnetic_order": "none"}, "notes_on_the_results": {"notes": ["Spin–orbit coupling doesn't change the gap in r²SCAN on this structure, and so is taken not to change HSE06's."]}, "run_times": {"this_property": ["HSE06 single point with band energies (46 atoms, 32 k-points, bands at 1 k-point): 25 s on 16 vCPUs (AMD EPYC).", "r²SCAN+SOC single point with band energies (46 atoms, 32 k-points, with a search for the band edges over many further k-points): 2.1 min on 16 vCPUs (Intel Xeon).", "Together these used 40 vCPU-minutes.", "Of these, the runs added for a study of the band edges with spin–orbit coupling (methods run: r²SCAN+SOC) used 33 vCPU-minutes.", "A calculation may also rest on runs that weren't added for it."]}}